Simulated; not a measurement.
{"formula": "Ba3PtAu2", "space_group": "Cmmm", "property": "electric field gradients and quadrupole couplings", "method": {"name": "r²SCAN", "program": "dft", "known_error": "These runs use's own PAW data, which differ from the ground state's."}, "notes": ["The gradients are for atoms at rest. Vzz is the tensor's principal value of largest size. A coupling is the size of eQVzz/h, for the isotope's tabulated quadrupole moment Q (Stone, IAEA, INDC(NDS)-0833, 2021). A site's number counts its element's sites in the structure's order.", "Spin–orbit coupling is left out, which can move the gradients at and beside Pt and Au. In our tests it moved some heavy elements' by next to nothing, and Bi's in Bi₂Se₃ by over half.", "We haven't compared a gradient at Pt with measurement, so the known error doesn't cover it."], "caution": "Some of these results are doubtful; see the notes after them.", "structure": {"cell": {"a": 5.558, "b": 16.636, "c": 7.862}, "sites": [["Ba", "4k", 0, 0, 0.2442], ["Ba", "8n", 0, 0.3294, 0.2381], ["Pt", "4i", 0, 0.1621, 0], ["Au", "2b", 0.5, 0, 0], ["Au", "2c", 0.5, 0, 0.5], ["Au", "4j", 0, 0.1662, 0.5]], "relaxed_in": "r²SCAN", "starting_structure": "a calculated one from the Alexandria database"}, "values": {"sites": {"Ba1": {"Vzz_1e21_V_per_m2": -1.32, "asymmetry": 0.45, "isotope": "137Ba", "quadrupole_coupling_size_MHz": 7.56, "highest_NQR_line_MHz": 3.9}, "Ba2": {"Vzz_1e21_V_per_m2": 1.03, "asymmetry": 0.31, "isotope": "137Ba", "quadrupole_coupling_size_MHz": 5.86, "highest_NQR_line_MHz": 2.98}, "Pt": {"Vzz_1e21_V_per_m2": -0.8, "asymmetry": 0.92}, "Au1": {"Vzz_1e21_V_per_m2": -4.41, "asymmetry": 0.05, "Vzz_axis": "along c", "isotope": "197Au", "quadrupole_coupling_size_MHz": 58.3, "highest_NQR_line_MHz": 29.2}, "Au2": {"Vzz_1e21_V_per_m2": -3.36, "asymmetry": 0.28, "Vzz_axis": "along b", "isotope": "197Au", "quadrupole_coupling_size_MHz": 44.5, "highest_NQR_line_MHz": 22.5}, "Au3": {"Vzz_1e21_V_per_m2": 4.11, "asymmetry": 0.89, "Vzz_axis": "along c", "isotope": "197Au", "quadrupole_coupling_size_MHz": 54.4, "highest_NQR_line_MHz": 30.6}}}, "ground_state": {"method": "r²SCAN", "program": "dft", "energy_above_hull_meV_per_atom": 33, "magnetic_order": "none"}, "notes_on_the_results": {"notes": ["At Au2, a coarser mesh of k-points changes the gradient by 5%.", "By Löwdin's projections in the DFT code, Au1's d orbitals hold 9.72 electrons, and dxy + dx²−y² − (dxz + dyz)/2 − dz² is 0.00, with z along the axis of Vzz; Au2's d orbitals hold 9.73 electrons, and dxy + dx²−y² − (dxz + dyz)/2 − dz² is −0.01, with z along the axis of Vzz; Au3's d orbitals hold 9.72 electrons, and dxy + dx²−y² − (dxz + dyz)/2 − dz² is 0.00, with z along the axis of Vzz. These counts move charge from anions to cations, so they compare only between sites with like neighbours, and to about 0.03 electron. A positive imbalance makes Vzz more positive, but uneven p orbitals, which aren't counted, often outweigh it.", "The gradient at Pt is what is left of large parts that cancel.", "The gradient at Au1, Au2 and Au3 is less sure than the known error says. Those of linear gold(I) were 11 to 38% too small, and those of square-planar gold(III) up to 1.9 mm/s off, most of all where the measured one is near zero.", "At Ba1, Ba2 and Pt, a coarser mesh of k-points may change the gradient by up to a quarter, or by 0.04 × 10²¹ V/m² where it is small.", "Where the asymmetry is near 1, Vzz's sign and axis say little."]}, "run_times": {"this_property": ["r²SCAN single point with electric field gradients (12 atoms, 540 k-points): 2.8 min on 4 vCPUs (Intel Xeon).", "r²SCAN single point with electric field gradients on a coarser k-mesh as a check (12 atoms, 300 k-points): 2.0 min on 4 vCPUs (Intel Xeon).", "r²SCAN single point (12 atoms, 300 k-points): 29 s on 16 vCPUs (Intel Xeon).", "Together these used 27 vCPU-minutes."]}}